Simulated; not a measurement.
{"formula": "ThHfN2Te", "space_group": "P2_1/m", "property": "relaxed structure and formation energy", "method": {"name": "r²SCAN", "program": "our DFT code", "known_error": "On compounds other than oxides and halides in our tests, it missed measured formation enthalpies by 0.06 eV per atom and volumes by 1.6% on average. Its competing phases and elements may have used any of our builds. Put on one zero, their energies agreed within 0.13 meV per atom in nine of ten, but about one magnetic run in fifty ended in another state."}, "notes": ["A learned potential took the relaxation's first steps, and DFT finished it. No distortion of lower symmetry was looked for, except any that an order of spins or orbitals brings, so the crystal may be unstable against one.", "The values with spin–orbit coupling rest on a further run, with no atom moved. All the others leave it out. In our tests on ThN and ThTe, the coupling raised the formation energy by 0.01 eV per atom in our DFT code, but by 0.06 and 0.03 in VASP.", "The hull is built from a list of measured and predicted phases of these elements, in the same method. Most of those were relaxed by a learned potential and then loosely by DFT, which in a few left the potential's cell as it was.", "In our tests the cohesive energies of 22 transition metals missed by 0.4 eV per atom on average, and a compound carries its elements' errors in proportion.", "In our tests the cohesive energies of Th to Cm missed by up to 1 eV per atom.", "A label such as N1 counts that element's sites, in the structure's order.", "Our list of phases has no other structure of this formula, so none was compared.", "Thorium has no stable isotope, so this crystal is radioactive.", "The gap in r²SCAN is typically 20 to 30% too narrow, by our tests."], "structure": {"cell": {"a": 7.173, "b": 4.159, "c": 7.776, "beta": 113.16}, "sites": [["Th", "2e", 0.1731, 0.25, 0.4361], ["Hf", "2e", 0.1249, 0.25, 0.9285], ["N", "2e", 0.9708, 0.25, 0.1031], ["N", "2e", 0.9891, 0.25, 0.6321], ["Te", "2e", 0.5174, 0.25, 0.2401]], "relaxed_in": "r²SCAN", "before_relaxation": {"source": "a calculated one from the Alexandria database", "space_group": "P2_1/m", "cell": {"a": 7.128, "b": 4.159, "c": 7.779, "beta": 112.48}, "sites": [["Th", "2e", 0.1747, 0.25, 0.4351], ["Hf", "2e", 0.1257, 0.25, 0.926], ["N", "2e", 0.9727, 0.25, 0.1049], ["N", "2e", 0.9874, 0.25, 0.6307], ["Te", "2e", 0.5217, 0.25, 0.2375]]}}, "values": {"formation_energy_eV_per_atom": -1.849, "energy_above_hull_meV_per_atom": 14, "cohesive_energy_eV_per_atom": 6.68, "band_gap_eV": 1.69, "gap_is_direct": false, "least_direct_gap_eV": 1.98, "density_g_per_cm3": 8.81, "volume_Å3_per_atom": 21.33, "magnetic_order": "none", "formation_energy_with_spin_orbit_eV_per_atom": -1.845, "band_gap_with_spin_orbit_eV": 1.68, "least_direct_gap_with_spin_orbit_eV": 1.9, "dimensions_of_bonding": 3, "is_polar": false, "nearest_neighbours_Å": {"Hf–N": 2.06, "Th–N": 2.34, "Hf–Te": 2.9}, "neighbours": {"Th": "4 N (2 at 2.34, 1 at 2.38 and 1 at 2.42 Å) and 3 Te (2 at 3.35 and 1 at 3.37 Å) [1 more Te at 4.34 Å]", "Hf": "4 N (1 at 2.06, 1 at 2.12 and 2 at 2.17 Å) and 1 Te at 2.90 Å [2 more Te at 3.91 Å]", "N1": "3 Hf (1 at 2.06 and 2 at 2.17 Å) and 1 Th at 2.42 Å", "N2": "1 Hf at 2.12 Å and 3 Th (2 at 2.34 and 1 at 2.38 Å)", "Te": "1 Hf at 2.90 Å and 3 Th (2 at 3.35 and 1 at 3.37 Å)"}, "shortest_distances_of_other_pairs_Å": {"Hf–Hf": 3.21, "Th–Hf": 3.49, "Th–Th": 3.66}, "lowest_mixture_of_other_formulas": [{"formula": "Hf2N2Te", "space_group": "Immm", "share_of_atoms": 0.5, "formation_energy_eV_per_atom": -1.644, "structure_is_from": "Alexandria"}, {"formula": "Th2N2Te", "space_group": "I4/mmm", "share_of_atoms": 0.5, "formation_energy_eV_per_atom": -2.082, "structure_is_from": "the Materials Project"}], "energy_above_that_mixture_meV_per_atom": 14}, "notes_on_the_results": {"notes": ["Through its 4 N and 3 Te, Th shares edges with 6 Th and 3 Hf, and corners with 3 Hf. Through its 4 N and 1 Te, Hf shares edges with 3 Th and 2 Hf, and corners with 3 Th and 2 Hf (Hf–N–Hf 146°).", "The formation energy is relative to fcc Th, hcp Hf, N₂ molecules and trigonal Te.", "No moments survive from a start with parallel spins.", "The band gap is indirect, from the zone-boundary point k = (0.5, 0, −0.5) to a point near k = (0.5, 0.45, −0.5). The least direct gap lies at Γ. Here k is in the reciprocal axes of the conventional cell."]}, "run_times": {"relaxation_and_ground_state": ["The learned potential PET-MAD, first guess at the structure, which DFT may not use (10 atoms): 15 s on 4 vCPUs (AMD EPYC).", "Our DFT code, r²SCAN single point, 3 runs (10 atoms): from 15 s (50 k-points, spin-polarised) to 18 s (180 k-points) on 4 vCPUs (Intel Xeon), summing to 49 s.", "Our DFT code, r²SCAN relaxation (10 atoms, 50 k-points, 7 steps): 20 s on 4 vCPUs (Intel Xeon).", "Our DFT code, r²SCAN single point with band energies (10 atoms, 50 k-points, bands at 116 k-points): 21 s on 16 vCPUs (Intel Xeon).", "Our DFT code, r²SCAN single point with band energies, 2 runs (10 atoms, 50 k-points): 12 s (bands at 27 k-points) and 12 s (bands at 8 k-points) on 4 vCPUs (Intel Xeon).", "Our DFT code, r²SCAN+SOC single point with band energies (10 atoms, 32 k-points, bands at 13 k-points): 13 s on 16 vCPUs (Intel Xeon).", "Together these used 16 vCPU-minutes."]}}